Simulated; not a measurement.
{"formula": "C2H16N4O18P2U2", "space_group": "P-1", "property": "surface energy and band edges", "of": {"face": "(0 1 -1)", "termination": "O, with OHN at 0.80 Å beneath it as cut"}, "method": {"name": "r²SCAN+rVV10 on a slab, with HSE06 for the band edges that are marked so", "program": "dft", "known_error": "In our tests on ten faces, ionisation energies were on average 0.4 eV off in HSE06 and 0.8 in r²SCAN, and up to 1.1 and 1.7 too low (MgO), and seven faces' affinities 0.3 and 0.4 eV off on average, and up to 0.9 and 1.2; the surface energy is untested."}, "notes": ["Layers, chains or molecules can stay where the learned potential left them, with forces under the limit, so the outer atoms' moves are unsure.", "The cut isn't flat, but goes round some atoms.", "The cut breaks no bond between nearest neighbours.", "The slab is bare and stoichiometric. A learned potential (PET-OMat) chose its cut and starting positions, from which r²SCAN+rVV10 relaxed it, with its middle held. A reconstruction may have been missed.", "The remaining notes are on the crystal's structure and ground state.", "Where empty 5f levels set the gap, that in r²SCAN+rVV10 can be far narrower than a hybrid functional's, and we haven't tested it against measurement.", "With spin–orbit coupling a gap in r²SCAN+rVV10 is usually too narrow, so it needn't be nearer the real one than the gap without."], "structure": {"cell": {"a": 7.045, "b": 7.419, "c": 9.504, "alpha": 108.5, "beta": 99.3, "gamma": 102.04}, "sites": [["N", "2i", 0.0135, 0.2882, 0.1984], ["N", "2i", 0.3687, 0.2294, 0.9435], ["H", "2i", 0.2831, 0.2146, 1.0184], ["H", "2i", 0.2792, 0.2238, 0.8442], ["H", "2i", 0.3438, 0.4106, 0.5367], ["H", "2i", 0.3378, 0.6069, 0.0303], ["H", "2i", 0.4114, 0.0889, 0.2516], ["H", "2i", 0.3715, 0.8116, 0.7403], ["H", "2i", 0.4249, 0.1072, 0.9123], ["H", "2i", 0.4267, 0.556, 0.8629], ["U", "2i", 0.1491, 0.7256, 0.3252], ["C", "2i", 0.4664, 0.5838, 0.9847], ["P", "2i", 0.3227, 0.2347, 0.5663], ["O", "2i", 0.0421, 0.8902, 0.851], ["O", "2i", 0.0928, 0.7213, 0.134], ["O", "2i", 0.1021, 0.6045, 0.7618], ["O", "2i", 0.158, 0.2204, 0.6532], ["O", "2i", 0.1944, 0.3843, 0.2154], ["O", "2i", 0.1995, 0.7244, 0.5151], ["O", "2i", 0.2674, 0.0668, 0.4109], ["O", "2i", 0.481, 0.7509, 0.33], ["O", "2i", 0.5026, 0.1064, 0.1875]], "relaxed_in": "r²SCAN+rVV10", "starting_structure": "a measured one from the Crystallography Open Database", "slab": {"atoms": 132, "thickness_A": 19.9, "surface_cell": {"a": 7.05, "b": 10.03, "gamma": 72.1}}}, "values": {"surface_energy_J_per_m2": 0.17, "ionisation_energy_eV": 7.92, "electron_affinity_eV": 5.03, "ionisation_energy_hse06_eV": 8.78, "electron_affinity_hse06_eV": 4.06, "gap_at_face_eV": 2.89, "tensile_surface_stress_averaged_over_directions_N_per_m": 0.1, "outer_atoms_move_out_from_slab_middle_A": {"O": -0.25}}, "ground_state": {"method": "r²SCAN+rVV10", "program": "dft", "energy_above_hull_meV_per_atom": 290, "magnetic_order": "none"}, "notes_on_the_results": {"notes": ["The band edges in HSE06 rest on its gap for the crystal, of 4.72 eV. Spin–orbit coupling, which is left out, may narrow this gap, as it does those of UO₃'s forms by 0.4 to 1.0 eV (Wei et al., 2025). Without it, HSE06's gaps for four of those are 0.3 to 1.3 eV wider than the measured ones. A uranyl group also absorbs light from about 2.5 eV (Skrodzki et al., 2018, Sci. Rep. 8, 11629), by an excitation within the group, which a band gap leaves out.", "The values leave out spin–orbit coupling, which takes the crystal's gap from 2.89 to 2.60 eV, and can move both band edges.", "The remaining notes are on the crystal's structure and ground state.", "Its volume ends 5% smaller than in the measured structure from which it began. The calculation leaves out thermal and zero-point expansion."]}, "run_times": {"this_property": ["The learned potential PET-OMat, first guess at the structure, which DFT may not use (44 atoms): 26 s on 4 vCPUs (AMD EPYC).", "The learned potential PET-OMat, screening and relaxations of candidate slabs, 2 runs: 17 min (at most 128 atoms, 6 faces) and 30 min (at most 200 atoms, 8 faces) on 16 vCPUs (AMD EPYC).", "r²SCAN+rVV10 relaxation in a fixed cell, 2 runs (6 k-points, cell with vacuum): 12 min (132 atoms, 6 steps) and 16 min (88 atoms, 12 steps) on 16 vCPUs (Intel Xeon).", "r²SCAN+rVV10 single point, 4 runs: from 28 s (44 atoms, 24 k-points) to 3.1 min (132 atoms, 6 k-points, cell with vacuum) on 16 vCPUs, summing to 6.8 min.", "r²SCAN+rVV10 single point with band energies, 3 runs: from 22 s (44 atoms, 18 k-points, bands at 1 k-point) to 4.3 min (132 atoms, 6 k-points, bands at 17 k-points, cell with vacuum) on 16 vCPUs, summing to 5.2 min.", "HSE06 single point with band energies (44 atoms, 36 k-points, bands at 2 k-points): 4.1 min on 32 vCPUs (AMD EPYC).", "HSE06 single point (88 atoms, 4 k-points, cell with vacuum): 43 min on 16 vCPUs (AMD EPYC).", "Together these used 37 vCPU-hours."]}}